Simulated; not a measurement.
{"formula": "CuAu4Ge", "space_group": "C2/m", "property": "orbital make-up of the electronic states", "method": {"name": "r²SCAN, with Löwdin's projections of the states", "program": "our DFT code", "known_error": "In our tests on 61 crystals, our DFT code and VASP agreed within 0.05 eV on a centre and 1 point on a share nine times in ten, but another choice of orbitals often changes a share by 10 to 60% of itself, and typically moves a centre by 0.1 eV, or by 0.3 for an early metal's d and 0.7 for a metal's p."}, "notes": ["Our DFT code projects the states on free atoms' orbitals, made orthogonal by Löwdin's method, and our own script averages over energy, so counts and shares are approximate.", "A shell's centre is the mean energy of the middle 80% of its filled states, over all its element's atoms, and its marks are the means around their 10% and 90% points. Its count includes its share of the bonds, so a formally empty shell has one too.", "Energies are from the Fermi level, and states are counted down to −12 eV, or −17 for Ge 4s and Ge 4p. A shell may have gaps between its marks, so its centre is a mean and needn't be a level. Weight in a distant band can pull a mark far out, and the centre too.", "Densities of states are of both spins, and are converged to about 5%, except beside narrow peaks and in dips. Those at the Fermi level are averaged over about 0.1 eV, so beside a steep edge they take in its tail.", "The rest of the states lies in shells that aren't named, such as most elements' outer s, or in no orbital, as between the atoms. Most metals' empty p shells aren't projected on, so their neighbours' counts and shares take in part of that weight.", "These states are calculated without spin–orbit coupling, which would split Au 5d."], "structure": {"cell": {"a": 7.911, "b": 4.565, "c": 5.826, "beta": 91.93}, "sites": [["Cu", "2a", 0, 0, 0], ["Au", "4i", 0.1708, 0, 0.6118], ["Au", "4i", 0.3348, 0, 0.086], ["Ge", "2d", 0, 0.5, 0.5]], "relaxed_in": "r²SCAN", "starting_structure": "a calculated one from the Alexandria database"}, "values": {"filled_shells": {"Cu 3d": {"electrons_per_atom": 9.8, "centre_eV": -2.22, "lower_mark_eV": -4.1, "upper_mark_eV": -1.6}, "Au 5d": {"electrons_per_atom": 9.7, "centre_eV": -4.6, "lower_mark_eV": -6.3, "upper_mark_eV": -2.6}, "Ge 4s": {"electrons_per_atom": 1.7, "centre_eV": -8.42, "lower_mark_eV": -10.9, "upper_mark_eV": -1.3}, "Ge 4p": {"electrons_per_atom": 2.9, "centre_eV": -4.14, "lower_mark_eV": -7.2, "upper_mark_eV": -0.5}}, "states_at_the_fermi_level_per_eV_per_atom": 0.29, "mean_states_per_eV_per_atom_in_ranges_from_the_fermi_level": {"−1.5 to 0 eV": 0.4, "−0.3 to 0 eV": 0.33, "0 to 0.3 eV": 0.24, "0 to 1.5 eV": 0.28}, "shares_at_the_fermi_level_percent": {"Ge 4p": 28, "Au 5d": 21, "Cu 3d": 7, "Ge 4s": 6, "the rest": 38}, "states_at_the_fermi_level_per_eV_per_atom_of_its_element": {"Cu 3d": 0.11, "Au 5d": 0.092, "Ge 4s": 0.096, "Ge 4p": 0.49}}, "ground_state": {"method": "r²SCAN", "program": "our DFT code", "energy_above_hull_meV_per_atom": 103, "magnetic_order": "none"}, "notes_on_the_results": {"notes": ["Within 1.5 eV of the Fermi level the density of states, per eV and atom and averaged over about 0.1 eV, is highest (0.78) at the lower end of that range. Within 1.5 eV of the Fermi level it is lowest (0.23) at +0.40 eV."]}, "run_times": {"this_property": ["Our DFT code, r²SCAN single point with density of states (6 atoms, 486 k-points, 3,179-point k-mesh for the density of states): 48 s on 16 vCPUs (Intel Xeon)."]}}